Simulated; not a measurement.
{"material": "amorphous Zn₄₆In₃₁Al₂₃ oxide", "family": "amorphous oxide semiconductors", "design": {"base": "Zn", "second": "Al", "second_percent": 23, "third": "In", "third_percent": 31, "fourth": null, "fourth_percent": 0}, "nominal_atomic_percent": {"Al": 10.13, "In": 13.66, "O": 55.95, "Zn": 20.26}, "method": "The learned potential PET-MAD-S 1.6 cooled 6 melts of about 101 atoms (starting temperature 3200 to 3600 K) at 71 to 79 K/ps, with its pressure corrected to DFT's, to 45% of their starting temperature, and then to 300 K in a few ps. r²SCAN+rVV10 then relaxed each glass's atoms and volume at 0 K. Springs kept the hot anions from pairing. So fast a quench leaves more disorder than a real glass has, and the composition may really crystallise or unmix. VASP then calculated the cells in r²SCAN+rVV10 at one k-point, without spin. A cell counts as relaxed if no force is over 0.15 eV/Å. A learned potential proposes how the ions follow a strain or a field, and directions in which it slides are pinned. That can leave one cell's modulus a fifth too high. The moduli are Voigt's averages, an upper bound. Neighbours are counted within 1.32 times the cation's usual distance to its three nearest anions, and their means are over the cations. The mean bond length averages each kind of bond's median. The formation energy is from the elements' crystals and molecules, whose runs had their own cutoff and k-meshes, with no correction. The electrons' responses are plain r²SCAN's. ε∞ is from our DFT code, by perturbation theory on a 3×3×3 mesh, with the cells as VASP had relaxed them. The ions' part of κ is VASP's, with Born charges from a finite field at one k-point. The spectrum is VASP's, of independent electrons on a 3×3×3 mesh, with the empty bands raised by HSE06's shift. Tauc's line is fitted where α is 30,000 to 200,000 per cm, and no gap is given where it ends well below the cells' lowest transitions. The index is at 633 nm, from our DFT code's ε∞, with that spectrum's dispersion.", "check_against_measurements": {"summary": "Against measurements on dense films and bulk glasses of oxides and oxynitrides, this method's mean error, and its root-mean-square error in a change, were: density 1% low and 5% (45 cases); Young's modulus 18% low and 21% (29 cases); index 1% high and 3% (34 cases); dielectric constant κ 3% low and 37% (76 cases); Tauc gap 13% low and 23% (31 cases, and 1 with no value). Over amorphous materials of all sorts, they were 1% high and 2% for 50 bond lengths, and 1% high and 13% for 53 coordination numbers. No formation energy or thermal conductivity was compared. Those cases had ε∞ from VASP's finite field at one k-point, so the index and κ with our DFT code's ε∞ haven't been compared with measurements.", "properties": {"density": {"bar": "met", "least_change_taken_as_resolved": "12%"}, "Young's modulus": {"bar": "missed, with an error in a change of 21% (23% among films), against a bar of 11% and 64% for predicting no change", "least_change_taken_as_resolved": "26%"}, "refractive index": {"bar": "missed, with an error in a change of 4.1% among films, against a bar of 3.5% and 19% for predicting no change", "least_change_taken_as_resolved": "7%"}, "dielectric constant κ": {"bar": "missed, with an error in a change of 37% (45% among films), against a bar of 15% and 90% for predicting no change", "least_change_taken_as_resolved": "57%"}, "mean bond length": {"bar": "missed, with an error in a change of 2.7% among films, against a bar of 2% and 22% for predicting no change", "least_change_taken_as_resolved": "4%"}, "mean coordination number": {"bar": "missed, with an error in a change of 13% (15% among films), against a bar of 10% and 69% for predicting no change", "least_change_taken_as_resolved": "17%"}}}, "density_g_per_cm3": {"mean": 5.463, "standard_error": 0.022, "cells": 6}, "youngs_modulus_gpa": {"mean": 105.078, "standard_error": 3.069, "cells": 6}, "refractive_index": {"mean": 2.013, "standard_error": 0.007, "cells": 4}, "static_dielectric_constant": {"mean": 12.956, "standard_error": 0.197, "cells": 4}, "mean_coordination": {"mean": 4.685, "standard_error": 0.034, "cells": 6}, "mean_bond_length_angstrom": {"mean": 2.01, "standard_error": 0.001, "cells": 6}, "formation_energy_ev_per_atom": {"mean": -2.021, "standard_error": 0.008, "cells": 6}, "reuss_lower_bound_on_youngs_modulus_gpa": 97.276, "neighbours": {"Al": {"O": {"number": 4.475, "median_distance_angstrom": 1.792}}, "In": {"O": {"number": 5.458, "median_distance_angstrom": 2.15}}, "O": {"Al": {"number": 0.805, "median_distance_angstrom": 1.792}, "In": {"number": 1.336, "median_distance_angstrom": 2.15}, "Zn": {"number": 1.549, "median_distance_angstrom": 2.001}}, "Zn": {"O": {"number": 4.268, "median_distance_angstrom": 2.001}}}, "notes_on_the_results": {"remarks": ["HSE06's highest filled and lowest empty levels at Γ, which may be a defect's, lie 2.77, 2.69, 2.63, 2.80 eV apart in the cells. It puts the six levels on each side of the gap 1.20 eV further apart, on average, than r²SCAN does.", "No Tauc gap is given, since the fitted line ends below the cells' lowest transitions.", "The cells' own indices are 1.994, 2.018, 2.027, 2.014, and those cells' mean density is 5.463 g/cm³."]}, "run_times": ["r²SCAN response to a field in our DFT code, 4 runs (100 to 102 atoms): 24 to 30 s each on one H100."]}